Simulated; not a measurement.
{"formula": "La8PtSe4S3", "space_group": "R-3m", "property": "relaxed structure and formation energy", "method": {"name": "r²SCAN+rVV10", "program": "dft"}, "notes": ["A learned potential took the relaxation's first steps, and DFT finished it. No distortion of lower symmetry was looked for, except any that an order of spins or orbitals brings, so the crystal may be unstable against one.", "The values with spin–orbit coupling rest on a further run, with no atom moved. All the others leave it out.", "The hull is built from a list of measured and predicted phases of these elements, in the same method. Most of those were relaxed by a learned potential and then loosely by DFT, which in a few left the potential's cell as it was.", "In our tests the cohesive energies of 22 transition metals missed by 0.4 eV per atom on average, and a compound carries its elements' errors in proportion.", "The states at the Fermi level are averaged over about 0.1 eV.", "A label such as La1 counts that element's sites, in the structure's order.", "The formation energy is relative to double hcp La, fcc Pt, trigonal Se and orthorhombic S₈.", "Our list of phases has no other structure of this formula, so none was compared."], "structure": {"cell": {"a": 8.463, "c": 20.982}, "sites": [["La", "6c", 0, 0, 0.255], ["La", "18h", 0.167, 0.833, 0.5876], ["Pt", "3a", 0, 0, 0], ["Se", "3b", 0, 0, 0.5], ["Se", "9d", 0.5, 0, 0.5], ["S", "9e", 0.5, 0, 0]], "relaxed_in": "r²SCAN+rVV10", "before_relaxation": {"source": "a calculated one from the Alexandria database", "space_group": "R-3m", "cell": {"a": 8.492, "c": 21.033}, "sites": [["La", "6c", 0, 0, 0.2551], ["La", "18h", 0.1662, 0.8338, 0.5875], ["Pt", "3a", 0, 0, 0], ["Se", "3b", 0, 0, 0.5], ["Se", "9d", 0.5, 0, 0.5], ["S", "9e", 0.5, 0, 0]]}}, "values": {"formation_energy_eV_per_atom": -2.208, "energy_above_hull_meV_per_atom": 10, "cohesive_energy_eV_per_atom": 5.96, "band_gap_eV": 0.0, "states_at_fermi_level_per_eV_per_atom": 0.52, "unenhanced_sommerfeld_coefficient_mJ_per_K2_per_mol_of_atoms": 1.23, "density_g_per_cm3": 6.58, "volume_Å3_per_atom": 27.12, "magnetic_order": "none", "formation_energy_with_spin_orbit_eV_per_atom": -2.205, "band_gap_with_spin_orbit_eV": 0.0, "states_at_fermi_level_with_spin_orbit_per_eV_per_atom": 0.46, "dimensions_of_bonding": 3, "is_polar": false, "nearest_neighbours_Å": {"La–S": 2.94, "La–Pt": 2.95, "La–Se": 3.06}, "neighbours": {"La1": "3 S at 2.94 Å and 3 Se at 3.07 Å [LaS₃Se₃ octahedron]", "La2": "1 Pt at 2.95 Å, 2 S at 2.96 Å and 3 Se at 3.06 Å", "Pt": "6 La at 2.95 Å [octahedron]", "Se1": "6 La at 3.06 Å", "Se2": "6 La (4 at 3.06 and 2 at 3.07 Å)", "S": "6 La (2 at 2.94 and 4 at 2.96 Å)"}, "lowest_mixture_of_other_formulas": [{"formula": "La2SeS", "space_group": "R-3m", "share_of_atoms": 0.75, "formation_energy_eV_per_atom": -2.372, "structure_is_from": "Alexandria"}, {"formula": "LaPt", "space_group": "Cmcm", "share_of_atoms": 0.125, "formation_energy_eV_per_atom": -1.237, "structure_is_from": "the Materials Project"}, {"formula": "LaSe", "space_group": "Fm-3m", "share_of_atoms": 0.125, "formation_energy_eV_per_atom": -2.274, "structure_is_from": "the Materials Project"}], "energy_above_that_mixture_meV_per_atom": 10}, "notes_on_the_results": {"notes": ["Through its 3 Se and 3 S, La1 shares edges with 12 La, and corners with 6 La (La–S/Se–La 180°). Through its 3 Se and 2 S, La2 shares edges with 8 La, and corners with 9 La (La–S/Se–La 87 to 180°). That count leaves out Pt.", "No lower state came from starting with parallel or opposed spins."], "on_the_method": {"known_error": "On compounds with a large volume per atom in our tests, it missed measured formation enthalpies by 0.06 eV per atom and volumes by 1.7% on average. Its competing phases and elements may have used any of our builds. Put on one zero, their energies agreed within 0.13 meV per atom in nine of ten, but about one magnetic run in fifty ended in another state."}}, "run_times": {"relaxation_and_ground_state": ["The learned potential PET-MAD, first guess at the structure, which DFT may not use (16 atoms): 16 s on 4 vCPUs (AMD EPYC).", "r²SCAN+rVV10 single point, 3 runs (16 atoms): from 19 s (108 k-points, light settings) to 31 s (3×3×3 k-mesh, spin-polarised) on 4 vCPUs (AMD EPYC), summing to 71 s.", "r²SCAN+rVV10 single point, 9 runs: from 12 s (16 atoms, 108 k-points, spin-polarised, light settings) to 31 s (32 atoms, 49 k-points, spin-polarised, light settings) on 16 vCPUs (AMD EPYC), summing to 2.9 min.", "r²SCAN+rVV10 relaxation (16 atoms, 108 k-points, 5 steps): 15 s on 16 vCPUs (AMD EPYC).", "r²SCAN+rVV10 single point with band energies (16 atoms, 5×5×5 k-mesh, bands at 65 k-points): 19 s on 16 vCPUs (AMD EPYC).", "r²SCAN+rVV10 single point with density of states (16 atoms, 50 k-points, 400-point k-mesh for the density of states): 10 s on 16 vCPUs (AMD EPYC).", "r²SCAN+rVV10+SOC single point with density of states (16 atoms, 50 k-points, 400-point k-mesh for the density of states): 50 s on 16 vCPUs (AMD EPYC).", "Together these used 78 vCPU-minutes."]}}